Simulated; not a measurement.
{"material": "amorphous Ta₅₈Y₃₇Hf₅ oxide", "family": "amorphous high-κ oxides", "design": {"base": "Ta", "second": "Hf", "second_percent": 5, "third": "Y", "third_percent": 37, "fourth": null, "fourth_percent": 0, "nitrogen": 0}, "nominal_atomic_percent": {"Hf": 1.61, "O": 67.79, "Ta": 18.68, "Y": 11.92}, "method": "One cell of this glass, which learned potentials quenched from the melt and DFT then relaxed. One cell's values scatter about the glass's. Springs kept the hot anions from pairing. So fast a quench leaves more disorder than a real glass has, and the composition may really crystallise or unmix. VASP then calculated the cells in r²SCAN+rVV10 at one k-point, without spin. A learned potential proposes how the ions follow a strain or a field, and directions in which it slides are pinned. That can leave one cell's modulus a fifth too high. The moduli are Voigt's averages, an upper bound. Neighbours are counted within 1.32 times the cation's usual distance to its three nearest anions, and their means are over the cations. The mean bond length averages each kind of bond's median. The formation energy is from the elements' crystals and molecules, with no correction. The electrons' responses are plain r²SCAN's. The spectrum is of independent electrons on a finer mesh, with the empty bands raised by HSE06's shift. Tauc's line is fitted where α is 30,000 to 200,000 per cm, and no gap is given where it ends well below the cells' lowest transitions. The index is at 633 nm, from ε∞ in a finite field, with that spectrum's dispersion.", "check_against_measurements": {"summary": "Against measurements on dense films and bulk glasses of oxides and oxynitrides, this method's mean error, and its root-mean-square error in a change, were: density 1% low and 5% (45 cases); Young's modulus 18% low and 21% (29 cases); index 1% high and 3% (34 cases); dielectric constant κ 3% low and 37% (76 cases); Tauc gap 13% low and 23% (31 cases, and 1 with no value). Over amorphous materials of all sorts, they were 1% high and 2% for 50 bond lengths, and 1% high and 13% for 53 coordination numbers. No formation energy or thermal conductivity was compared.", "properties": {"density": {"bar": "met", "least_change_taken_as_resolved": "12%"}, "Young's modulus": {"bar": "missed, with an error in a change of 21% (23% among films), against a bar of 11% and 64% for predicting no change", "least_change_taken_as_resolved": "26%"}, "refractive index": {"bar": "missed, with an error in a change of 4.1% among films, against a bar of 3.5% and 19% for predicting no change", "least_change_taken_as_resolved": "7%"}, "dielectric constant κ": {"bar": "missed, with an error in a change of 37% (45% among films), against a bar of 15% and 90% for predicting no change", "least_change_taken_as_resolved": "57%"}, "Tauc gap": {"bar": "missed, with an error in a change of 23%, against a bar of 9% and 39% for predicting no change", "least_change_taken_as_resolved": "26%"}, "mean bond length": {"bar": "missed, with an error in a change of 2.7% among films, against a bar of 2% and 22% for predicting no change", "least_change_taken_as_resolved": "4%"}, "mean coordination number": {"bar": "missed, with an error in a change of 13% (15% among films), against a bar of 10% and 69% for predicting no change", "least_change_taken_as_resolved": "17%"}}}, "atoms_in_the_cell": {"Hf": 2, "O": 67, "Ta": 18, "Y": 12}, "density_g_per_cm3": 7.08, "youngs_modulus_gpa": 94.502, "mean_coordination": 6.0, "mean_bond_length_angstrom": 2.115, "formation_energy_ev_per_atom": -3.388, "static_dielectric_constant": 17.288, "refractive_index": 2.045, "tauc_gap_ev": 5.043, "bulk_modulus_gpa": 96.495, "shear_modulus_gpa": 35.347, "electronic_dielectric_constant": 4.037, "hse06_gap_between_levels_at_gamma_ev": 4.994, "failures": [], "structure_from_the_learned_potential": {"cubic_cell_side_angstrom": 11.077, "positions_angstrom": {"Hf": [[10.881, 9.778, 3.336], [4.544, 2.623, 6.699]], "O": [[0.381, 1.751, 8.972], [10.316, 10.927, 10.193], [0.904, 8.065, 3.33], [4.345, 9.135, 8.332], [2.746, 4.605, 2.77], [0.478, 0.94, 6.435], [8.417, 4.837, 1.006], [6.079, 7.063, 7.59], [2.651, 3.864, 10.933], [0.717, 3.687, 4.83], [0.054, 3.639, 11.058], [7.859, 3.963, 3.633], [10.233, 6.872, 10.507], [8.451, 7.251, 4.883], [4.11, 0.799, 1.438], [8.668, 9.598, 6.845], [8.556, 1.344, 7.74], [9.344, 3.83, 6.373], [4.036, 4.526, 7.574], [10.303, 9.398, 1.356], [3.814, 8.301, 2.756], [4.441, 3.9, 5.054], [3.114, 1.306, 3.858], [6.832, 4.793, 6.492], [1.138, 4.545, 8.312], [2.611, 5.825, 5.357], [6.897, 6.845, 9.917], [6.29, 2.344, 10.904], [8.885, 2.279, 10.371], [6.748, 8.362, 2.689], [10.795, 4.49, 2.339], [1.339, 8.698, 10.558], [2.438, 6.429, 9.352], [1.569, 1.082, 0.149], [3.933, 7.86, 10.807], [4.672, 5.117, 10.023], [6.897, 0.285, 9.651], [3.859, 0.643, 6.571], [10.806, 9.176, 5.359], [5.75, 2.396, 8.226], [4.069, 0.433, 10.02], [7.663, 4.128, 8.994], [5.957, 9.698, 0.182], [5.592, 10.05, 4.729], [4.206, 8.134, 5.661], [8.942, 6.692, 7.775], [8.841, 1.756, 4.778], [1.96, 10.437, 8.662], [5.701, 6.538, 4.222], [10.516, 8.781, 8.594], [1.37, 2.481, 2.203], [1.723, 10.194, 2.057], [5.807, 5.975, 1.503], [8.915, 10.194, 3.617], [6.967, 0.639, 1.663], [6.211, 10.343, 7.144], [2.514, 10.004, 5.528], [11.022, 6.773, 6.321], [9.86, 1.632, 1.554], [2.491, 2.623, 6.043], [1.105, 6.08, 0.994], [6.385, 2.046, 5.703], [0.68, 0.538, 3.87], [8.417, 9.024, 10.532], [1.902, 8.012, 7.629], [9.338, 7.053, 2.145], [3.002, 2.528, 8.589]], "Ta": [[5.337, 6.536, 10.931], [5.262, 8.327, 3.816], [2.711, 8.494, 9.203], [9.498, 7.958, 6.157], [10.018, 5.785, 1.059], [7.373, 2.095, 9.027], [2.398, 0.829, 2.13], [2.581, 4.16, 4.601], [4.544, 9.906, 6.497], [10.636, 1.813, 10.838], [5.655, 0.483, 0.207], [7.373, 5.776, 8.138], [10.273, 8.988, 10.515], [7.833, 3.306, 5.415], [2.927, 4.563, 9.116], [2.39, 0.983, 9.487], [2.048, 0.734, 5.379], [1.517, 4.246, 1.307]], "Y": [[6.675, 9.209, 9.087], [7.636, 11.059, 5.421], [7.505, 6.145, 3.0], [0.21, 3.09, 7.012], [10.522, 2.523, 3.484], [4.845, 5.988, 6.119], [1.662, 7.872, 5.375], [7.988, 9.752, 1.62], [0.237, 6.582, 8.486], [2.09, 8.048, 1.503], [7.826, 2.709, 1.294], [10.345, 10.9, 7.922]]}}, "structure_relaxed_by_dft": {"cubic_cell_side_angstrom": 11.05, "positions_angstrom": {"Hf": [[10.852, 9.772, 3.347], [4.547, 2.627, 6.704]], "O": [[0.41, 1.759, 8.974], [10.296, 10.906, 10.158], [0.858, 8.046, 3.334], [4.342, 9.108, 8.292], [2.762, 4.592, 2.735], [0.49, 0.956, 6.428], [8.371, 4.801, 0.997], [6.113, 7.076, 7.526], [2.63, 3.821, 10.905], [0.732, 3.629, 4.807], [0.008, 3.649, 11.035], [7.862, 3.941, 3.635], [10.218, 6.866, 10.463], [8.446, 7.254, 4.857], [4.103, 0.753, 1.466], [8.601, 9.552, 6.895], [8.554, 1.347, 7.732], [9.326, 3.869, 6.376], [4.073, 4.528, 7.581], [10.311, 9.373, 1.35], [3.764, 8.209, 2.754], [4.456, 3.888, 5.047], [3.057, 1.486, 3.85], [6.798, 4.747, 6.496], [1.156, 4.531, 8.301], [2.6, 5.779, 5.333], [6.896, 6.833, 9.867], [6.256, 2.3, 10.878], [8.854, 2.258, 10.378], [6.716, 8.338, 2.667], [10.76, 4.502, 2.34], [1.329, 8.716, 10.521], [2.437, 6.422, 9.34], [1.566, 1.05, 0.163], [3.885, 7.852, 10.79], [4.657, 5.141, 10.042], [6.887, 0.262, 9.628], [3.823, 0.664, 6.559], [10.783, 9.203, 5.391], [5.742, 2.363, 8.213], [4.035, 0.407, 10.022], [7.63, 4.114, 9.005], [5.947, 9.602, 0.138], [5.542, 10.023, 4.701], [4.174, 8.1, 5.64], [8.943, 6.674, 7.757], [8.842, 1.746, 4.826], [1.96, 10.416, 8.605], [5.719, 6.523, 4.237], [10.52, 8.757, 8.549], [1.312, 2.48, 2.162], [1.732, 10.174, 2.103], [5.797, 5.974, 1.509], [8.89, 10.167, 3.611], [6.936, 0.588, 1.656], [6.172, 10.365, 7.098], [2.545, 10.008, 5.452], [11.008, 6.763, 6.287], [9.824, 1.591, 1.572], [2.494, 2.657, 6.081], [1.084, 6.077, 0.974], [6.367, 2.024, 5.683], [0.678, 0.562, 3.869], [8.408, 9.002, 10.475], [1.929, 7.98, 7.59], [9.295, 7.045, 2.09], [3.04, 2.528, 8.578]], "Ta": [[5.342, 6.576, 10.921], [5.228, 8.293, 3.801], [2.718, 8.479, 9.185], [9.481, 7.944, 6.157], [9.975, 5.752, 1.018], [7.363, 2.09, 9.028], [2.38, 0.848, 2.119], [2.601, 4.106, 4.569], [4.499, 9.888, 6.461], [10.609, 1.798, 10.842], [5.635, 0.417, 0.188], [7.367, 5.764, 8.131], [10.266, 8.967, 10.477], [7.813, 3.302, 5.426], [2.942, 4.547, 9.112], [2.364, 0.987, 9.451], [2.052, 0.783, 5.366], [1.505, 4.244, 1.309]], "Y": [[6.733, 9.183, 8.959], [7.598, 11.034, 5.414], [7.496, 6.127, 2.993], [0.207, 3.101, 7.003], [10.462, 2.534, 3.488], [4.828, 5.975, 6.108], [1.681, 7.85, 5.348], [7.985, 9.694, 1.605], [0.271, 6.562, 8.447], [2.04, 8.035, 1.497], [7.755, 2.679, 1.317], [10.337, 10.865, 7.879]]}}, "run_times": ["melt and quench on the learned potential PET-MAD-S 1.6 (with VASP's single points, to correct its pressure), 6 runs (99 to 103 atoms): 7,274 to 8,257 s each on 4 vCPUs (AMD EPYC).", "r²SCAN+rVV10 relaxation in VASP, 6 runs (99 to 103 atoms): 437 to 2,899 s each on 16 vCPUs (AMD EPYC).", "r²SCAN response to a field in VASP, 4 runs (99 to 103 atoms): 1,578 to 3,841 s each on 16 vCPUs (AMD EPYC).", "r²SCAN+rVV10 force constants in VASP, 4 runs (99 to 103 atoms): 483 to 991 s each on 16 vCPUs (AMD EPYC, Intel Xeon).", "r²SCAN+rVV10 elastic constants in VASP, 6 runs (99 to 103 atoms): 786 to 1,640 s each on 16 vCPUs (AMD EPYC, Intel Xeon).", "HSE06 levels in VASP, 4 runs (99 to 103 atoms): 339 to 499 s each on 16 vCPUs (AMD EPYC).", "r²SCAN optical spectrum in VASP, 4 runs (99 to 103 atoms): 886 to 1,890 s each on 16 vCPUs (AMD EPYC, Intel Xeon)."]}